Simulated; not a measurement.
{"formula": "Sb3Te2S2", "space_group": "C2/m", "property": "optical response and colour of a metal", "method": {"name": "r²SCAN+rVV10", "program": "dft", "known_error": "In our tests on 21 metals, its reflectance near 633 nm missed the measured one by 4 percentage points in the median, but by 19 to 28 in copper, TiN and AuAl₂, and in an earlier test by 38 in VN."}, "notes": ["The spectrum is that of independent particles, without local fields or spin–orbit coupling. The free electrons' damping isn't calculated, but taken as 0.1 eV. The transitions between bands are smeared by 0.1 eV, and their lifetimes, which would smooth peaks and dips, are left out.", "A reflectance is a flat surface's at normal incidence, and the colour is that of its mirror reflection in daylight. They and ε are means over polarisations. The film is free-standing and has that mean ε, and the sunlight is AM1.5G. The sphere is far smaller than the wavelength, and a value for a range is a mean over photon energy. The dip is the lowest clear local minimum from 390 to 750 nm, and its place is only rough.", "The lowest plasmon is taken as the first energy at which ε₁ rises through zero with an ε₂ under 2, or under 5 if that zero is sharp. The strongest peak of energy loss can lie far higher. Over 8 eV ε₁ often grazes zero, so the plasmon can be many eV wide, and another zero could have counted. Its energy hasn't been tested against measurement."], "values": {"unscreened_plasma_energy_of_free_electrons_eV": 3.88, "least_unscreened_plasma_energy_over_polarisations_eV": 1.51, "polarisation_of_plasmon_and_onset": "in the direction in which the crystal conducts best", "lowest_plasmon_eV": 16.6, "interband_onset_eV": null, "reflectance_percent": {"450 nm": 61, "550 nm": 54, "633 nm": 59, "650 nm": 59}, "permittivity_at_633_nm": {"ε1": 1.5, "ε2": 21}, "dip_in_reflectance": {"wavelength_nm": 530, "reflectance_percent": 54}, "interband_ε2": {"0.5 eV": 50, "0.75 eV": 26, "1 eV": 19, "1.25 eV": 29, "1.5 eV": 28, "2 eV": 20, "3 eV": 18, "5 eV": 4.3}, "colour_CIELAB": {"L*": 79, "a*": 5, "b*": -4, "C*": 7}, "sunlight_absorbed_by_an_opaque_piece_percent": 40, "daylight_through_a_10_nm_film_percent": 22, "width_of_hyperbolic_range_eV": 0.59, "absorption_of_a_small_sphere_in_water_um2_per_um3": {"400 to 700 nm": 12, "700 to 1350 nm": 3.6}, "mean_interband_ε2_from_800_to_2500_nm": 28}, "structure": {"cell": {"a": 14.147, "b": 4.415, "c": 6.873, "beta": 106.41}, "sites": [["Sb", "2a", 0, 0, 0], ["Sb", "4i", 0.2545, 0, 0.7504], ["Te", "4i", 0.3935, 0, 0.1741], ["S", "4i", 0.1521, 0, 0.3395]], "relaxed_in": "r²SCAN+rVV10", "starting_structure": "a calculated one from the Alexandria database"}, "ground_state": {"method": "r²SCAN+rVV10", "program": "dft", "energy_above_hull_meV_per_atom": 119, "magnetic_order": "none"}, "notes_on_the_results": {"notes": ["The DFT code found the electrons' ground state again for the spectrum, with its own PAW datasets, at the structure that an earlier build had relaxed. The spectrum's ε₁ includes, at each photon energy, the part from the empty bands above those that are summed, and from the atoms' cores where their datasets allow that.", "The free electrons' plasma energy is 3.88 eV (5.5 along b, 3.5 at 8° from a and 1.5 nearly perpendicular to the ab plane). The plasmon is given for light polarised in the direction in which the crystal conducts best. With the transitions between bands, the lowest plasmon lies at 16.60 eV, where that polarisation's ε₁ rises through zero and ε₂, with the free electrons' part, is 0.34.", "Up to 8 eV, the mean ε₂ of the transitions between bands has local peaks of 33 at 1.4 eV, 24 at 2.7 eV and 4.9 at 7.4 eV. For light polarised in the direction in which the crystal conducts best, the ε₂ of the transitions between bands is already over 1 at 0.3 eV, the lowest energy that is looked at, so no onset is given. A clear window, in which it stays under 1 just above the plasmon, is looked for only where the plasmon lies under 5 eV.", "At 633 nm, by axis, ε is −8.5 + 20i along b, −8.4 + 22i at 6° from a and 21 + 21i nearly perpendicular to the ab plane. Depending on the polarisation, the reflectance runs from 50 to 63%, a contrast of 13 points.", "The absorption of a small sphere of it in water has no strong, clear peak between 0.5 and 5 eV, but rises to 122 μm² per μm³ by 5 eV. The sphere's plasmon needs ε₁ near −3.5 and a small ε₂.", "From 0.46 eV to 1.05 eV the crystal is hyperbolic: ε₁ is negative for one polarisation and positive for another, and in both larger in size than ε₂. The loss matters least at 0.84 eV, where ε is −51 + 37i along b and 22 + 7.9i nearly perpendicular to the ab plane. Its lower end is set by the negative ε₁, and just beyond it ε is −144 + 146i along b. Its upper end is set by the negative ε₁, and just beyond it ε is −24 + 24i along b."]}, "run_times": {"this_property": ["r²SCAN+rVV10 single point with independent-particle optics (7 atoms, 336 k-points, 58 empty bands, k·p interpolation between the k-points): 2.3 min on 16 vCPUs (Intel Xeon)."]}}